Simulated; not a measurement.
{"formula": "Au3InTiTe4", "space_group": "P-43m", "property": "effective masses", "method": {"name": "r²SCAN+rVV10 without spin–orbit coupling or phonons, as the bare bands' conductivity masses, averaged over each edge's carriers at 300 K", "program": "The DFT code and BoltzTraP2 26.3.1", "known_error": "In our tests against HSE06 with spin–orbit coupling, r²SCAN's mean masses were 8% off for the electrons of 12 semiconductors and 13% off for the holes of nine, which were mostly too light."}, "notes": ["The distance to the next band is the least at one k-point, among the states within 0.1 eV of the edge.", "Spin–orbit coupling on its heavy atoms can change the masses markedly.", "Spin–orbit coupling splits a degenerate valence top, and in our tests on nine cubic crystals made the holes' density-of-states mass 1.8 times lighter.", "Coordinates of k are in the reciprocal axes of the conventional cell.", "The remaining notes are on the crystal's structure and ground state.", "Without spin–orbit coupling, a narrow gap in r²SCAN+rVV10 of a compound of Sb, Te, Hg or Tl can be too wide as well as too narrow."], "caution": "Some of these results are doubtful; see the notes after them.", "values": {"electron_mass_mₑ": 1.7, "electron_density_of_states_mass_mₑ": 4.7, "effective_density_of_conduction_states_at_300_K_per_cm3": 2.5e+20, "conduction_bottom_at": "X", "distance_to_the_next_conduction_band_eV": 0.12, "hole_mass_mₑ": 0.55, "hole_density_of_states_mass_mₑ": 1.2, "effective_density_of_valence_states_at_300_K_per_cm3": 3.2e+19, "valence_top_at": "R", "distance_to_the_next_valence_band_eV": 0.0}, "structure": {"cell": {"a": 6.53}, "sites": [["Au", "3c", 0, 0.5, 0.5], ["In", "1a", 0, 0, 0], ["Ti", "1b", 0.5, 0.5, 0.5], ["Te", "4e", 0.2669, 0.2669, 0.2669]], "relaxed_in": "r²SCAN+rVV10", "starting_structure": "a calculated one from the Open Quantum Materials Database"}, "ground_state": {"method": "r²SCAN+rVV10", "program": "dft", "energy_above_hull_meV_per_atom": 205, "magnetic_order": "none"}, "notes_on_the_results": {"notes": ["Three bands meet at the valence top, to within 5 meV.", "HSE06 puts the conduction bottom near k = (0.33, 0.33, 0), so the electrons' masses may differ from these."]}, "run_times": {"this_property": ["r²SCAN+rVV10 single point with band energies (9 atoms, 32 k-points, bands at 19 k-points): 15 s on 4 vCPUs (AMD EPYC).", "r²SCAN+rVV10 single point with band energies, 5 runs (9 atoms, 32 k-points): from 11 s (bands at 66 k-points) to 40 s (bands at 320 k-points) on 16 vCPUs (AMD EPYC), summing to 1.9 min.", "BoltzTraP2, band interpolation and Boltzmann transport (9 atoms, 7 bands, 396 irreducible k-points): 9 s on 4 vCPUs (Intel Xeon).", "Together these used 32 vCPU-minutes."]}}